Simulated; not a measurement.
{"formula": "Cs2NaHoCl6", "space_group": "Fm-3m", "property": "Seebeck coefficient against doping and temperature", "of": {"carriers": "electrons"}, "method": {"name": "Boltzmann equation at a constant relaxation time, on HSE06's bands without spin–orbit coupling, as our own script fitted them to its levels and r²SCAN's", "program": "Our DFT code and BoltzTraP2 26.3.1", "known_error": "In our only tests with gaps over 1 eV in r²SCAN, on three oxides and TiCoSb, whose gaps reach 2.2 eV, it fell short of all 14 measured coefficients, typically by a third. Those tests were with spin–orbit coupling."}, "notes": ["BoltzTraP2 interpolated the bands from 45 k-points that symmetry leaves distinct, and misses further points near the edges by about 2 meV.", "Each mass is that of one parabolic band with as many electrons and the same conductivity or Seebeck coefficient.", "While one sign of carrier conducts, the coefficient depends on how the relaxation time changes with energy, and not on its length. The second set of values has scattering in proportion to the density of states, which in doped crystals missed measurements by more, nearly always falling short, and sometimes had the wrong sign.", "Doping only moves the Fermi level in the static crystal's bands, which is crude at 10²¹ per cm³. Phonon drag and polarons are left out, and whether the crystal can be so doped or so heated isn't calculated.", "The remaining notes are on the crystal's structure and ground state.", "Ho is calculated as trivalent, with its 4f electrons held in the core, so their moment and levels are left out. Its PAW file is pslibrary's, regenerated with an added f projector that was set by agreement with VASP.", "The gap in r²SCAN+rVV10 is usually too narrow, but the 4f levels that are left out, above all Pr's and Tb's, can really lie inside a wide gap, and make the real one narrower still."], "caution": "Some of these results are doubtful; see the notes after them.", "structure": {"cell": {"a": 10.611}, "sites": [["Cs", "8c", 0.25, 0.25, 0.25], ["Na", "4a", 0, 0, 0], ["Ho", "4b", 0.5, 0.5, 0.5], ["Cl", "24e", 0.2548, 0, 0]], "relaxed_in": "r²SCAN+rVV10", "starting_structure": "a calculated one from the Materials Project"}, "values": {"net_doping_per_cm3": [1e+18, 1e+19, 1e+20, 1e+21], "seebeck_coefficient_microvolt_per_K": {"300 K": [-640, -443, -250, -95], "600 K": [-736, -538, -342, -159], "900 K": [-786, -587, -390, -198]}, "seebeck_coefficient_with_scattering_by_density_of_states_microvolt_per_K": {"300 K": [-579, -382, -192, -43], "600 K": [-670, -472, -276, -98], "900 K": [-730, -532, -335, -151]}, "conductivity_over_relaxation_time_1e18_per_ohm_m_s": {"300 K": [0.02, 0.2, 2.0, 17], "600 K": [0.016, 0.16, 1.6, 14], "900 K": [0.013, 0.13, 1.3, 12]}, "fermi_level_above_the_conduction_band_bottom_eV": {"300 K": [-0.13, -0.07, 0.0, 0.1], "600 K": [-0.32, -0.2, -0.08, 0.07], "900 K": [-0.54, -0.36, -0.17, 0.02]}, "conductivity_mass_in_electron_masses": {"300 K": [1.4, 1.4, 1.4, 1.6], "600 K": [1.7, 1.7, 1.7, 1.9], "900 K": [2.1, 2.1, 2.1, 2.3]}, "seebeck_mass_in_electron_masses": {"300 K": [3.1, 3.1, 3.1, 3.4], "600 K": [3.3, 3.3, 3.3, 3.3], "900 K": [3.2, 3.2, 3.2, 3.1]}, "highest_power_factor_over_relaxation_time_1e10_W_per_m_K2_s": {"300 K": 16, "600 K": 37, "900 K": 47}, "doping_at_that_power_factor_per_cm3": {"300 K": 5e+20, "600 K": 1e+21, "900 K": 1e+21}, "seebeck_coefficient_at_that_power_factor_microvolt_per_K": {"300 K": -138, "600 K": -162, "900 K": -198}, "gap_of_these_bands_eV": 6.66}, "ground_state": {"method": "r²SCAN+rVV10", "program": "our DFT code", "energy_above_hull_meV_per_atom": 0, "magnetic_order_without_4f_moments": "none"}, "notes_on_the_results": {"notes": ["The bands are r²SCAN's, corrected by a fit to HSE06's own levels at 42 k-points. Near the edges the fit misses a point that is left out of it by about 2 meV, on average.", "The bands have a gap of 6.66 eV, against a gap of 5.79 eV in r²SCAN. The 4f electrons of Ho are held in the core. That leaves out their moments, which would scatter the carriers, and their levels, which may lie in the gap and trap them.", "Within 0.3 eV of their bottom, the conduction bands have minima at Γ (one valley, shared by 3 bands).", "These bands leave out spin–orbit coupling, which our DFT code can't give with the PAW files that we made to hold 4f in the core. It would change the coefficient wherever it splits or moves a band's edge, and may well split the electrons', which several bands share. In VASP's r²SCAN, the bands have a gap of 5.73 eV with it, and a gap of 5.82 eV without.", "The highest power factor is sought among the dopings of 10¹⁷ to 10²¹ per cm³ that give the coefficient the carriers' own sign, and leave the Fermi level within 0.5 eV of the gap. At 900 K it is still rising at one of those limits."]}, "run_times": {"this_property": ["Our DFT code, r²SCAN single point, 2 runs (10 atoms): 7 s (3×3×3 k-mesh) and 8 s (5×5×5 k-mesh) on 4 vCPUs (Intel Xeon).", "Our DFT code, r²SCAN single point with band energies, 6 runs (10 atoms, 3×3×3 k-mesh): from 6 s (bands at 3 k-points) to 33 s (bands at 51 k-points) on 4 vCPUs (Intel Xeon), summing to 87 s.", "Gaussian-process model of a hybrid's correction to the bands, 3 runs: 1 to 2 s each on 4 vCPUs (AMD EPYC), summing to 4 s.", "Our DFT code, HSE06 single point with band energies, 2 runs (10 atoms, 16 k-points, light settings): 66 s (bands at 11 k-points) and 1.8 min (bands at 28 k-points) on 16 vCPUs (Intel Xeon).", "BoltzTraP2, band interpolation and Boltzmann transport (10 atoms, 17 bands, 45 irreducible k-points): 6 s on 4 vCPUs (AMD EPYC).", "BoltzTraP2, band interpolation and search for valleys (10 atoms, 17 bands, 45 irreducible k-points): 2 s on 4 vCPUs (AMD EPYC).", "Together these used 54 vCPU-minutes."]}}